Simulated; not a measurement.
{"formula": "Sc2WO6", "space_group": "P4_2/mnm", "property": "refractive index and optical absorption", "method": {"name": "r²SCAN by independent particles, moved to HSE06's gap, without excitons, local fields, phonons or spin–orbit coupling", "program": "dft", "known_error": "In our tests on 54 crystals with direct gaps over 1.2 eV, it missed the refractive index measured below the gap by 3% on average, while Abbe numbers were about a quarter too high, and absorption near the edge was often only half the measured."}, "notes": ["If p, d or f levels of W form a band edge, spin–orbit coupling mixes them, which can brighten a weak or forbidden transition, though not one that parity forbids.", "The onsets share the error of HSE06's gap. In our tests on 25 oxides of early transition metals to which it gave 2 to 4 eV, HSE06 missed the measured gap, mostly an edge of absorption, by 0.4 eV on average, and was usually too wide.", "The remaining notes are on the crystal's structure and ground state.", "The gap in r²SCAN is typically 20 to 30% too narrow, by our tests.", "With spin–orbit coupling a gap in r²SCAN is usually too narrow, so it needn't be nearer the real one than the gap without."], "caution": "Some of these results are doubtful; see the notes after them.", "values": {"refractive_index_at_long_wavelengths": 2.2, "electronic_permittivity": 4.83, "refractive_index_at_589_nm": 2.27, "refractive_index_at_589_nm_by_polarisation": {"across c": 2.24, "along c": 2.33}, "birefringence_at_long_wavelengths": 0.087, "birefringence_at_589_nm": 0.088, "abbe_number": 22, "onset_of_direct_absorption_at_1_per_μm_eV": 4.41, "onset_above_band_gap_eV": 0.46, "onset_of_direct_absorption_at_10_per_μm_eV": 4.51, "direct_absorption_at_589_nm_per_μm": 0, "efficiency_of_an_ideal_solar_cell_0.5_μm_thick_by_direct_absorption_percent": 0.0}, "structure": {"cell": {"a": 4.754, "c": 9.333}, "sites": [["Sc", "4e", 0, 0, 0.3336], ["W", "2a", 0, 0, 0], ["O", "4f", 0.2875, 0.2875, 0], ["O", "8j", 0.3101, 0.3101, 0.347]], "relaxed_in": "r²SCAN", "starting_structure": "a calculated one from the Alexandria database"}, "ground_state": {"method": "r²SCAN", "program": "dft", "energy_above_hull_meV_per_atom": 9, "magnetic_order": "none"}, "notes_on_the_results": {"notes": ["Every transition is moved up by 1.04 eV, which makes the least direct gap 3.95 eV, as in HSE06. That is also its band gap.", "The transition across r²SCAN's least direct gap, at Γ, is forbidden or nearly so: its Kane energy 2|p|²/m is under 0.01 eV. The first transition at that point whose mean Kane energy is 1 eV or more lies 1.04 eV higher.", "Direct absorption that is under 1 per μm, but can still matter in a thick piece, begins at the least direct gap of 3.95 eV.", "The polarisations' onsets lie close together: their spread, from where one reaches 1 per μm to where all do, is 0.01 eV.", "Up to 11 eV, the mean ε₂, smoothed, has peaks of 8.9 at 5.7 eV, 5.1 at 7.2 eV and 5.9 at 10.3 eV.", "Spin–orbit coupling, which is left out, narrows the least direct gap by 0.09 eV, and may move the onsets by as much.", "The remaining notes are on the crystal's structure and ground state.", "The crystal lies 9 meV per atom above another structure of this formula, one built by analogy with a form of Sc₂TeO₆, in space group P321."]}, "run_times": {"this_property": ["HSE06 single point with band energies (18 atoms, 75 k-points, bands at 3 k-points): 97 s on 16 vCPUs (AMD EPYC).", "r²SCAN single point with independent-particle optics, 2 runs (18 atoms, 72 k-points): 9 s (1 k-point for the optics, 58 empty bands) and 1.8 min (79 empty bands) on 4 vCPUs (AMD EPYC).", "Together these used 33 vCPU-minutes."]}}